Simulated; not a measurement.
{"formula": "BaCO3", "space_group": "C2/c", "property": "Bader charges", "method": {"name": "r²SCAN, with Bader's analysis of the density", "program": "our DFT code", "known_error": "In our tests on over 100 crystals, our DFT code's and VASP's mean charges of an element differed by 0.01 e in the median, and by about 0.3 e at most, in perchlorates, where our DFT code's match a calculation with all the electrons."}, "notes": ["A Bader charge is not an oxidation state: in a salt it's usually smaller, and in an alloy it also counts how the atoms share the space.", "Our own script averages the atoms' charges, and gives any maximum of the density on a bond between two like atoms of a non-metal or metalloid to those atoms.", "The remaining notes are on the crystal's structure and ground state.", "The gap in r²SCAN is typically 20 to 30% too narrow, by our tests."], "structure": {"cell": {"a": 9.045, "b": 10.415, "c": 7.331, "beta": 112.7}, "sites": [["Ba", "4e", 0, 0.1019, 0.25], ["Ba", "4e", 0, 0.644, 0.25], ["C", "8f", 0.2474, 0.3788, 0.2074], ["O", "8f", 0.1159, 0.1246, 0.6453], ["O", "8f", 0.1697, 0.274, 0.1436], ["O", "8f", 0.1925, 0.4862, 0.1197]], "relaxed_in": "r²SCAN", "starting_structure": "a calculated one from the Alexandria database"}, "values": {"mean_charges_e": {"Ba": 1.69, "C": 2.33, "O": -1.34}, "mean_basin_volumes_Å3": {"Ba": 24.9, "C": 3.5, "O": 16.5}}, "ground_state": {"method": "r²SCAN", "program": "our DFT code", "energy_above_hull_meV_per_atom": 28, "magnetic_order": "none"}, "notes_on_the_results": {"notes": ["The basins leave out 2% of the cell, where the density is under 0.001 electrons per bohr³.", "The remaining notes are on the crystal's structure and ground state.", "The crystal lies 28 meV per atom above another structure of this formula, a measured one (COD 9013804) in space group Pnma."]}, "run_times": {"this_property": ["Our DFT code, r²SCAN single point with Bader charges (20 atoms, 120 k-points): 12 s on 16 vCPUs (Intel Xeon)."]}}